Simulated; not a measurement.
{"material": "amorphous Ag₁₅Ge₉Te₅₆S₂₀", "nominal_atomic_percent": {"Ag": 15.0, "Ge": 9.0, "S": 20.0, "Te": 56.0}, "how_its_cells_were_made": "The learned potential PET-MAD-S 1.6 cooled 6 melts of about 100 atoms (starting temperature 1100 to 1300 K) at 12 to 14 K/ps, under 1 GPa and with its pressure corrected to DFT's, to 45% of their starting temperature, and then to 300 K in a few ps. VASP, in r²SCAN+rVV10 without spin, then relaxed each glass's atoms and volume at 0 K. The melts were cooled under a load, which was chosen to bring six trial glasses near their measured densities. So fast a quench leaves more disorder than a real glass has, and the composition may really crystallise or unmix.", "cells": 6, "density": {"method": "The volume that VASP's r²SCAN+rVV10 gave after the learned potential's quench.", "known_error": "It was about 4% under the measured density in 32 chalcogenide glasses and films.", "g_per_cm3": 5.63}, "thermal_conductivity": {"method": "Calculated by the harmonic theory of Allen and Feldman, in r²SCAN+rVV10 without spin, by our plane-wave PAW DFT code. That relaxed each cell's atoms again at its volume, to 0.003 eV/Å, and found its force constants by perturbation theory, at 420 eV and Γ. They were interpolated to 4×4×4 wavevectors. The long-ranged forces of the Born charges are left out in every cell, where the filled and empty levels at that k-point, which may be a defect's, lie within 0.5 eV, and the levels there are smeared by 0.05 eV. A mode's diffusivity sums its couplings to the others by the heat flux, and we gave that sum's delta function a Gaussian's standard deviation of 0.31 to 0.34 meV, which is four spacings of the lower half of the modes. The modes have Bose–Einstein statistics, and the structure is frozen at every temperature. Anharmonicity, the long free paths of sound waves, any electrons' heat and a film's interfaces are left out.", "known_error": "It usually reads low, and it failed its check on changes. For about 35 chalcogenide glasses and films at room temperature, it gave a median of about 0.75 of the measured value, and 0.6 to 1.15 for eight in ten. Most bulk selenides read about 0.7, as did Ge₂Sb₂Te₅, the best-measured film, while one laboratory's films and two Te-rich glasses mostly read high. It followed the changes among bulk Ge–Ga–Se glasses, but among like tellurides it did worse than assuming none. Other temperatures are unchecked, and many such glasses soften or crystallise below 600 K.", "numerical_tests": "In tests on about ten chalcogenide cells, another k-point moved the value at 300 K by up to 4%, and the recommended 500 eV by about 1% at most. Leaving out the Born charges' forces lowered it by 2 to 6%. VASP's force constants, with our own sum, gave 7% more in one cell. Twice the atoms moved GeSe₂'s by −1 ± 3%.", "at_300_k_w_per_m_k": 0.152, "its_standard_error_over_the_cells": 0.002, "by_cell_at_300_k_w_per_m_k": {"1": 0.151, "2": 0.154, "3": 0.145, "4": 0.146, "5": 0.162, "6": 0.152}, "thermal_diffusivity_at_300_k_mm2_per_s": 0.113, "by_temperature_w_per_m_k": {"100 K": 0.141, "150 K": 0.147, "200 K": 0.15, "250 K": 0.151, "300 K": 0.152, "400 K": 0.152, "500 K": 0.153, "600 K": 0.153}}, "minimum_thermal_conductivity": {"method": "Cahill and Pohl's formula, for comparison, with the speeds of sound from Voigt's averages of VASP's r²SCAN+rVV10 elastic constants. For those a learned potential proposed how the ions follow a strain.", "known_error": "It reads high. For about 35 chalcogenides, the value at 300 K was a median 1.3 times the measured one, and 1.1 to 2.1 for eight in ten. Such cells' Young's moduli average about 14% under the measured ones, so the speeds are probably a little low.", "longitudinal_and_transverse_speeds_km_per_s": [2.54, 1.33], "at_300_k_w_per_m_k": 0.3, "at_high_temperature_w_per_m_k": 0.3}, "thermodynamics": {"method": "Our harmonic sums over the same r²SCAN+rVV10 modes of our DFT code, at constant volume.", "known_error": "They weren't checked against measurements. They leave out anharmonicity, expansion, the glass transition and the configurational entropy.", "heat_capacity_j_per_g_k": {"100 K": 0.19, "150 K": 0.215, "200 K": 0.227, "250 K": 0.234, "300 K": 0.238, "400 K": 0.242, "500 K": 0.244, "600 K": 0.245}, "vibrational_entropy_at_300_k_j_per_k_and_mole_of_atoms": 45.7, "zero_point_energy_mev_per_atom": 22.8}, "vibrations": {"method": "Our sums over the same harmonic r²SCAN+rVV10 modes and Allen–Feldman diffusivities of our DFT code, with the cells pooled. A participation ratio is 1 where all atoms share a mode's energy equally.", "known_error": "They weren't checked against measurements. In four cells of various glasses, VASP's wavenumbers agreed within about 5 cm⁻¹ (root mean square). So small a cell describes the lowest band poorly, and overstates a localised mode's participation ratio.", "columns": ["per cent of the modes", "their mean diffusivity in mm²/s", "per cent of the conductivity at 300 K", "their mean participation ratio at Γ"], "by_wavenumber_per_cm": {"0 to 50": [21.7, 0.253, 50.4, 0.39], "50 to 100": [28.9, 0.131, 34.5, 0.38], "100 to 150": [22.7, 0.06, 12.2, 0.25], "150 to 200": [11.8, 0.022, 2.3, 0.11], "200 to 250": [4.4, 0.01, 0.4, 0.04], "250 to 300": [2.3, 0.004, 0.1, 0.02], "300 to 350": [3.2, 0.003, 0.1, 0.03], "350 to 400": [3.8, 0.004, 0.1, 0.04], "400 to 450": [1.1, 0.001, 0.0, 0.03], "450 to 500": [0.2, 0.0, 0.0, 0.02]}}, "run_times": ["r²SCAN+rVV10 relaxation, perturbation theory and Allen–Feldman sums in our DFT code, 6 runs (98 to 102 atoms): 2,914 to 4,012 s each on 16 vCPUs (AMD EPYC)."]}